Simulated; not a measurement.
{"formula": "K2PrInI6", "space_group": "R3", "property": "electric field gradients and quadrupole couplings", "method": {"name": "r²SCAN+rVV10", "program": "our DFT code", "known_error": "In our tests on 74 crystals, 83 quadrupole couplings of various elements lay typically 10% from the measured ones, and within 25% four times in five, though small ones can be far off."}, "notes": ["The gradients are for atoms at rest. Vzz is the tensor's principal value of largest size. A coupling is the size of eQVzz/h, for the isotope's tabulated quadrupole moment Q (Stone, IAEA, INDC(NDS)-0833, 2021). A site's number counts its element's sites in the structure's order.", "Spin–orbit coupling is left out, which can move the gradients at and beside In and I. In our tests it moved some heavy elements' by next to nothing, and Bi's in Bi₂Se₃ by over half.", "Any hyperfine field from the 4f moments of Pr is left out.", "The remaining notes are on the crystal's structure and ground state.", "Pr is calculated as trivalent, with its 4f electrons held in the core, so their moment and levels are left out. Its PAW file is pslibrary's, regenerated with an added f projector that was set by agreement with VASP.", "The gap in r²SCAN+rVV10 is usually too narrow, but the 4f levels that are left out, above all Pr's and Tb's, can really lie inside a wide gap, and make the real one narrower still.", "The ground state's values with spin–orbit coupling are our DFT code's without it, plus the changes that VASP finds in r²SCAN, since our DFT code can't add it with our PAW files that hold 4f electrons in the core."], "structure": {"cell": {"a": 8.623, "c": 21.795}, "sites": [["K", "3a", 0, 0, 0], ["K", "3a", 0, 0, 0.4848], ["Pr", "3a", 0, 0, 0.692], ["In", "3a", 0, 0, 0.2015], ["I", "9b", 0.0083, 0.3871, 0.4369], ["I", "9b", 0.0507, 0.6794, 0.2696]], "relaxed_in": "r²SCAN+rVV10", "starting_structure": "a calculated one from the Alexandria database"}, "values": {"sites": {"K1": {"Vzz_1e21_V_per_m2": 0.53, "asymmetry": 0.0, "isotope": "39K", "quadrupole_coupling_size_MHz": 0.77, "highest_NQR_line_MHz": 0.385}, "K2": {"Vzz_1e21_V_per_m2": 0.6, "asymmetry": 0.0, "isotope": "39K", "quadrupole_coupling_size_MHz": 0.876, "highest_NQR_line_MHz": 0.438}, "Pr": {"Vzz_1e21_V_per_m2": null}, "In": {"Vzz_1e21_V_per_m2": 1.25, "asymmetry": 0.0, "isotope": "115In", "quadrupole_coupling_size_MHz": 23.4, "highest_NQR_line_MHz": 3.89}, "I1": {"Vzz_1e21_V_per_m2": 13.8, "asymmetry": 0.4, "Vzz_axis": "towards a neighbouring Pr", "isotope": "127I", "quadrupole_coupling_size_MHz": 230, "highest_NQR_line_MHz": 67.1}, "I2": {"Vzz_1e21_V_per_m2": 14.2, "asymmetry": 0.2, "Vzz_axis": "at 18° to its shortest bond (to Pr)", "isotope": "127I", "quadrupole_coupling_size_MHz": 236, "highest_NQR_line_MHz": 70.3}}}, "ground_state": {"method": "r²SCAN+rVV10", "program": "our DFT code", "energy_above_hull_meV_per_atom": 72, "magnetic_order_without_4f_moments": "none"}, "notes_on_the_results": {"notes": ["In 10²¹ V/m², Vzz comes out as −0.02 (asymmetry 0.00) at Pr. That isn't given as a value, since the 4f electrons are frozen as a round shell, which leaves out their own gradient.", "By Löwdin's projections, I1's p orbital along the axis of Vzz holds 1.72 electrons, and the two across it 1.88 each on average; I2's p orbital along the axis of Vzz holds 1.71 electrons, and the two across it 1.87 each on average. These counts move charge from anions to cations, so they compare only between sites with like neighbours, and to about 0.03 electron. In our tests an imbalance of under 0.2 electron followed the gradient poorly."]}, "run_times": {"this_property": ["Our DFT code, r²SCAN+rVV10 single point with electric field gradients (10 atoms, 98 k-points): 24 s on 4 vCPUs (AMD EPYC).", "Our DFT code, r²SCAN+rVV10 single point (10 atoms, 98 k-points): 30 s on 4 vCPUs (AMD EPYC).", "Together these used 3.6 vCPU-minutes."]}}